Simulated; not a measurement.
{"film": "amorphous In–Ga oxide (In:Ga = 3:1)", "defect": "one added H", "method": "Plane-wave PAW DFT in VASP 6.6.1, with the potentials In_d, Ga_d_GW, Zn, O and H, at 450 eV, in a periodic amorphous cell of about 72 metal atoms, made self-consistent at the one k-point (¼, ¼, ¼). Each run begins with a rough one in PBEsol, which in a charged cell gives a BRMIX warning, as it starts from neutral atoms. Every run is a single point at a structure that r²SCAN relaxed in our DFT code, in a cell that a learned potential had quenched. A defect's structure is a minimum from a search about one site. It needn't be the lowest there, nor its charge the stable one. The cell has one defect for about 100 O, and a uniform background cancels any charge. Its O are matched to the perfect film's by the least movement, which also names any vacant site, and a distance from the defect is from the nearest of that site and its H. r²SCAN and LAK are meta-GGAs, and HSE06 is a screened hybrid. A quadrupole coupling, as NMR sees it, is C_Q = eQV_zz/h, where V_zz is the largest principal value in size of the electric field gradient at the nucleus, with the atoms at rest and no spin. η is that tensor's asymmetry, from 0 to 1, and near 1 the sign of C_Q means little. Q is 2.85783 for ²H, −25.58 for ¹⁷O, 772 for ¹¹⁵In, 107 for ⁷¹Ga and 122 for ⁶⁷Zn, in mb (Pyykkö, Mol. Phys. 116, 1328, 2018), the last good to 8%. The cores are frozen, so their polarisation is left out. The atoms described are any H, any hydroxyl's O, the nearest metal to any H on metal and, where electrons are trapped, the nearby metal or pair of metals whose spheres gain most s electrons in r²SCAN. Beside an H, those must also match the metals that hold the electrons in our DFT code. If that leaves no O or no metal, the most changed one is added, which is that within 4 Å whose 1s level the defect moves most, up or down. In, Ga and Zn count as bonded to O within 2.65, 2.35 and 2.5 Å, and to H within 2.45, 2.2 and 2.25, and H to O within 1.3.", "film's_making": "The film is modelled by 8 cubic, periodic and stoichiometric cells of 180 atoms, with no surface and no hydrogen of their own. A learned potential cooled each from a melt, at 10 K/ps from 1,900 to 700 K, at no pressure. r²SCAN relaxed the cells to zero pressure, though a cube keeps a shear stress of about 1 GPa, and aged them: it put a vacancy (neutral, and +2) or a proton at each O, or a hydride beside each metal atom, relaxed, undid that and relaxed again, and kept any form that was over 0.04 eV lower with no O–O or metal–metal bond. A wider search can still find lower ones. A sputtered or ALD film isn't made so, and its structure may differ.", "known_errors": "Against PySCF's r²SCAN with all electrons in 11 small molecules, the gradients at In, Ga and Zn were on average 10 to 12% too small with the usual potentials, and 2 to 4% with semicore ones, which free the next s and p shells. With either they were about 4% too small at O, and 3% too large at H. In four cells of amorphous InGaZnO₄, semicore potentials raised In's by 10%, Ga's by 9% and Zn's by 4%. No value here is corrected for that. In five defects' cells with the usual potentials, a cutoff of 600 eV or four k-points moved an element's in r²SCAN by under 1% on average. No larger cell was tried, and no second code has repeated a film.", "lab_check": "Against seven measured couplings of Zn, Ga and O in crystalline oxides and hydroxides, r²SCAN's median miss was 20%, which misses our bar of 15%, LAK's 20% and HSE06's 18%. r²SCAN's were 20 to 26% too small at three Ga, 43% at the one Zn, and up to 17% too large at three O. With semicore potentials, which we tried afterwards, its median miss was 18%. We found none at In or H, or in a film.", "series": "Quadrupole couplings: added H atoms in amorphous In–Ga oxide (In:Ga = 3:1)", "cell": {"name": "cell 1, site 98", "atoms_with_no_defect": "In54 Ga18 O108", "side_Å": 13.27, "film's_density_g/cm³": 6.51}, "charge": "−1", "hydrogen_is": "H on metal", "atoms_within_4_Å_of_the_defect_or_described_below,_by_their_numbers_in_this_cell,_xyz_in_Å": "H 180: 0.00 0.00 0.00; In 24: -0.96 -1.44 0.55; In 21: 1.69 0.80 0.90; O 171: 2.21 0.51 -1.11; O 179: 0.70 -0.08 2.52; O 80: 0.38 -2.55 -0.78; O 98: 0.70 2.64 0.38; O 123: -2.71 -0.43 -0.46; O 152: -2.03 -0.30 2.11; In 28: 1.77 -1.38 -2.07; In 27: -3.08 1.20 1.01; O 99: -0.21 -2.84 2.01; O 112: -1.59 0.54 -3.10; O 177: 3.27 -0.55 1.45; In 52: -0.66 1.21 3.40; O 103: -1.70 2.59 2.12; O 76: -2.42 -3.07 0.40; In 29: 1.43 3.37 -1.50; In 22: 1.55 -1.90 3.12; O 170: -0.54 3.16 -2.33; Ga 64: -0.47 3.77 1.22", "about_this_form": ["This form came from a search for H on metal, which usually isn't the lowest at this charge: in r²SCAN a hydroxyl beside a metal–metal bond is often lower."], "nuclei": [{"nucleus": "²H of atom 180", "is": "an H on metal", "neighbours_(and_how_many_O_each_metal_has)": "In at 1.81 Å (5 O), In at 2.07 Å (5 O); nearest O at 2.52 and 2.62 Å", "C_Q_MHz": {"r²SCAN": 0.053, "LAK": 0.055, "HSE06": 0.054}, "η": {"r²SCAN": 0.2, "LAK": 0.19, "HSE06": 0.21}}, {"nucleus": "¹⁷O of atom 179", "is": "the most changed O within 4 Å", "neighbours_(and_how_many_O_each_metal_has)": "In at 2.07 Å (6 O), In at 2.10 Å (6 O), In at 2.10 Å (5 O)", "from_the_defect_Å": 2.62, "in_the_perfect_film": "In at 2.08 Å (5 O), In at 2.17 Å (5 O), In at 2.22 Å (7 O), In at 2.28 Å (6 O)", "moved_from_there_Å": 0.71, "in_the_perfect_film_in_r²SCAN": {"C_Q_MHz": 1.62, "η": 0.63}, "C_Q_MHz": {"r²SCAN": 5.77, "LAK": 5.43, "HSE06": 5.98}, "η": {"r²SCAN": 0.23, "LAK": 0.24, "HSE06": 0.24}}, {"nucleus": "¹¹⁵In of atom 24", "is": "the nearest metal to an H on metal", "neighbours": "O at 2.16, 2.19, 2.20, 2.21 and 2.25 Å; H at 1.81 Å; nearest metal In at 3.24 Å", "from_the_defect_Å": 1.81, "in_the_perfect_film": "O at 2.09, 2.16, 2.18, 2.19, 2.24 and 2.28 Å; nearest metal In at 3.20 Å", "moved_from_there_Å": 0.13, "in_the_perfect_film_in_r²SCAN": {"C_Q_MHz": -133, "η": 0.94}, "C_Q_MHz": {"r²SCAN": -205, "LAK": -204, "HSE06": -216}, "η": {"r²SCAN": 0.96, "LAK": 0.95, "HSE06": 0.97}}], "other_atoms_within_4_Å": {"columns": "the atom (and its neighbours), its distance from the defect in Å, C_Q in MHz in the perfect film in r²SCAN, the same here in r²SCAN, LAK and HSE06, and η here in r²SCAN", "rows": ["In 21 (5 O and 1 H, was 5 O) 2.07 -60 -138 -137 -146 0.74", "O 171 (In3) 2.52 3.26 3.34 2.99 3.60 0.28", "O 80 (In4, was In3) 2.69 5.33 2.58 2.35 2.80 0.18", "O 98 (In2Ga) 2.76 5.01 5.42 5.03 5.67 0.48", "O 123 (In4) 2.78 2.20 1.96 1.83 2.06 0.11", "O 152 (In4) 2.95 2.18 2.56 2.44 2.66 0.92", "In 28 (6 O) 3.06 122 159 156 167 0.57", "In 27 (6 O) 3.46 -187 -226 -223 -238 0.82", "O 99 (In4) 3.49 2.06 1.60 1.55 1.65 0.87", "O 112 (In2Ga) 3.53 5.08 5.10 4.72 5.32 0.76", "O 177 (In2Ga, was In3Ga) 3.62 3.45 4.48 4.21 4.69 0.36", "In 52 (6 O, was 5 O) 3.67 -139 125 124 130 0.49", "O 103 (In3Ga) 3.75 0.97 1.13 1.04 1.22 0.14", "O 76 (In2Ga) 3.93 4.64 4.81 4.33 5.11 0.83", "In 29 (5 O) 3.95 227 238 234 251 0.48", "In 22 (6 O, was 7 O) 3.97 -159 -97 -96 -101 0.32", "O 170 (In2Ga) 3.97 6.09 6.06 5.61 6.33 0.27", "Ga 64 (4 O) 3.99 17.6 17.5 17.6 18.2 0.57"]}, "run_times": ["r²SCAN ground state, with core levels and field gradients, in VASP, 2 runs (180 to 181 atoms): 640 to 1,015 s each on 16 vCPUs (AMD EPYC, Intel Xeon).", "LAK ground state, with core levels and field gradients, in VASP (181 atoms): 939 s on 16 vCPUs (AMD EPYC).", "HSE06 ground state, with core levels and field gradients, in VASP (181 atoms): 3,210 s on 16 vCPUs (Intel Xeon)."]}